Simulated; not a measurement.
{"formula": "Zn3GaAlSe6", "space_group": "R3", "property": "orbital make-up of the electronic states", "method": {"name": "r²SCAN, with Löwdin's projections of the states", "program": "our DFT code", "known_error": "In our tests on 61 crystals, our DFT code and VASP agreed within 0.05 eV on a centre and 1 point on a share nine times in ten, but another choice of orbitals often changes a share by 10 to 60% of itself, and typically moves a centre by 0.1 eV, or by 0.3 for an early metal's d and 0.7 for a metal's p."}, "notes": ["Our DFT code projects the states on free atoms' orbitals, made orthogonal by Löwdin's method, and our own script averages over energy, so counts and shares are approximate.", "A shell's centre is the mean energy of the middle 80% of its filled states, over all its element's atoms, and its marks are the means around their 10% and 90% points. Its count includes its share of the bonds, so a formally empty shell has one too.", "In our tests against measurement (in arXiv:1505.05245 and arXiv:2007.11150), r²SCAN put the d states of Zn and Cd 1.6 to 3.2 eV too high.", "Energies are from the valence-band top, and states are counted down to −17 eV. A shell may have gaps between its marks, so its centre is a mean and needn't be a level. Weight in a distant band can pull a mark far out, and the centre too.", "The shares of the highest filled and the lowest empty state are means over any states that are degenerate with them. Those within 0.3 eV can differ, since a flatter band nearby can outweigh that state.", "These states are calculated without spin–orbit coupling, which would split Se 4p.", "The remaining notes are on the crystal's structure and ground state.", "The gap in r²SCAN is typically 20 to 30% too narrow, by our tests."], "caution": "Some of these results are doubtful; see the notes after them.", "structure": {"cell": {"a": 6.867, "c": 19.354}, "sites": [["Zn", "9b", 0.0057, 0.3154, 0], ["Ga", "3a", 0, 0, 0.1647], ["Al", "3a", 0, 0, 0.5006], ["Se", "3a", 0, 0, 0.2907], ["Se", "3a", 0, 0, 0.6261], ["Se", "3a", 0, 0, 0.9478], ["Se", "9b", 0.0005, 0.3363, 0.127]], "relaxed_in": "r²SCAN", "starting_structure": "a calculated one, made by putting other elements into a structure from the Materials Project or the Crystallography Open Database and relaxing it with the learned potential PET-OMat"}, "values": {"filled_shells": {"Zn 3d": {"electrons_per_atom": 10.0, "centre_eV": -6.37, "lower_mark_eV": -6.6, "upper_mark_eV": -5.9}, "Ga 4s": {"electrons_per_atom": 1.0, "centre_eV": -7.3, "lower_mark_eV": -13.5, "upper_mark_eV": -4.6}, "Ga 4p": {"electrons_per_atom": 1.7, "centre_eV": null, "lower_mark_eV": null, "upper_mark_eV": -1.8}, "Al 3p": {"electrons_per_atom": 1.6, "centre_eV": null, "lower_mark_eV": null, "upper_mark_eV": -1.8}, "Se 4p": {"electrons_per_atom": 4.8, "centre_eV": -2.44, "lower_mark_eV": -5.4, "upper_mark_eV": -0.7}}, "shares_within_0.3_eV_of_the_valence_band_top_percent": {"Se 4p": 92, "Zn 3d": 3, "the rest": 4}, "shares_within_0.3_eV_of_the_conduction_band_bottom_percent": {"Se 4p": 26, "Ga 4s": 21, "Ga 4p": 1, "the rest": 52}, "shares_of_the_highest_filled_state_percent": {"Se 4p": 92, "Zn 3d": 3, "Al 3p": 1, "Ga 4s": 1, "the rest": 4}, "shares_of_the_lowest_empty_state_percent": {"Ga 4s": 19, "Se 4p": 19, "Ga 4p": 1, "the rest": 62}}, "ground_state": {"method": "r²SCAN", "program": "our DFT code", "energy_above_hull_meV_per_atom": 22, "magnetic_order": "none"}, "notes_on_the_results": {"notes": ["Part of Ga 4p lies far down, among the s bands, which pull its lower mark down to −12.9 eV, and can pull its centre too, which comes out at −5.79 eV, so neither is given as a value.", "Part of Al 3p lies far down, among the s bands, which pull its lower mark down to −13.0 eV, and can pull its centre too, which comes out at −6.07 eV, so neither is given as a value.", "The rest of the states lies in shells that aren't named, such as most elements' outer s, or in no orbital, as between the atoms. At the conduction-band bottom it is so large that the named shells are a poor description. Most metals' empty p shells aren't projected on, so their neighbours' counts and shares take in part of that weight."]}, "run_times": {"this_property": ["Our DFT code, r²SCAN single point with density of states (11 atoms, 5×5×5 k-mesh, 10×10×10 k-mesh for the density of states): 35 s on 16 vCPUs (AMD EPYC)."]}}